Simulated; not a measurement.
{"series": "A metal's adatom takes a ligand from the terrace and desorbs (the element that it takes: Cl; the atoms of that element that it already has: 1; its other ligands, which are O atoms: 0; the atoms of that element on the cell's terrace: 6)", "what_changes": "the metal and its face", "about": "These values are gathered from the members' own records, and the series may have further members that aren't given here. A pair of members is compared in the methods that have both. The methods disagree on it if two put it in opposite orders, each by more than any stated margin, and it's otherwise too close to tell if one is within that margin. Signs are counted likewise. A percentage is null where the mean size is within the margin. Agreement between methods doesn't show that they're right.", "quantities": [{"quantity": "the barrier to the ligand's uptake, from the lowest earlier minimum, in eV"}, {"quantity": "the reaction energy of the ligand's uptake, to the lowest adsorbed product found, in eV", "methods_and_checks": [{"for": ["Al on Al(111)", "Al on NiAl(110)", "Al on RuAl(110)", "Au on Au(111)", "Cu on Cu(100)", "Ni on NiAl(110)", "Pt on Pt(111)", "Ru on Ru(0001)", "Ru on RuAl(110)"], "about": "Plane-wave PAW DFT on slabs in the DFT code, with no zero-point terms. A learned potential proposed the structures, r²SCAN+rVV10 converged them, and any other method is a single point on those. This sort of step hasn't been checked against measurements. In a related check of 14 measured bonds of H, O, Cl and I atoms to metals, r²SCAN+rVV10 overbound by a mean 12% (28% in the four with a halogen), where RPBE erred by 5%. RPBE has no dispersion term, so can put a state that dispersion binds, as it does a large adsorbed molecule, far too high. The methods' agreement is therefore also counted without it."}, {"for": ["Co on Co(0001)", "Rh on Rh(111)", "Ru on Ru(10-10)", "Ti on Ti(0001)"], "about": "Plane-wave PAW DFT on slabs in the DFT code, with no zero-point terms. A learned potential proposed the structures, r²SCAN+rVV10 converged them, and any other method is a single point on those. This sort of step hasn't been checked against measurements. In a related check of 14 measured bonds of H, O, Cl and I atoms to metals, r²SCAN+rVV10 overbound by a mean 12% (28% in the four with a halogen), where RPBE erred by 5%. The methods' agreement is therefore also counted without them."}], "members": [{"member": "Al on Al(111)", "note": "Its own record lists a doubt.", "r²SCAN+rVV10": -0.49, "rev-vdW-DF2": -0.43, "RPBE": -0.46}, {"member": "Al on NiAl(110)", "note": "Its own record lists a doubt.", "r²SCAN+rVV10": -0.54, "rev-vdW-DF2": -0.47, "RPBE": -0.48}, {"member": "Al on RuAl(110)", "note": "Its own record lists a doubt.", "r²SCAN+rVV10": 0.19, "rev-vdW-DF2": 0.1, "RPBE": -0.02}, {"member": "Au on Au(111)", "note": "Its own record lists a doubt.", "r²SCAN+rVV10": -0.82, "rev-vdW-DF2": -0.76, "RPBE": -0.62}, {"member": "Co on Co(0001)", "note": "Its own record lists a doubt.", "r²SCAN+rVV10": -0.14, "rev-vdW-DF2": -0.5, "RPBE": -0.21}, {"member": "Cu on Cu(100)", "note": "Its own record lists a doubt.", "r²SCAN+rVV10": -0.26, "rev-vdW-DF2": -0.31, "RPBE": -0.43}, {"member": "Ni on NiAl(110)", "note": "Its own record lists a doubt.", "r²SCAN+rVV10": -0.54, "rev-vdW-DF2": -0.27, "RPBE": -0.4}, {"member": "Pt on Pt(111)", "note": "Its own record lists a doubt.", "r²SCAN+rVV10": -0.48, "rev-vdW-DF2": -0.39, "RPBE": -0.09}, {"member": "Rh on Rh(111)", "note": "Its own record lists a doubt.", "r²SCAN+rVV10": -0.97, "rev-vdW-DF2": -0.87, "RPBE": -0.62}, {"member": "Ru on Ru(0001)", "note": "Its own record lists a doubt.", "r²SCAN+rVV10": -0.54, "rev-vdW-DF2": -0.45, "RPBE": -0.25}, {"member": "Ru on Ru(10-10)", "note": "Its own record lists a doubt.", "r²SCAN+rVV10": -0.26, "rev-vdW-DF2": -0.17, "RPBE": -0.12}, {"member": "Ru on RuAl(110)", "note": "Its own record lists a doubt.", "r²SCAN+rVV10": -0.11, "rev-vdW-DF2": 0.05, "RPBE": 0.06}, {"member": "Ti on Ti(0001)", "note": "Its own record lists a doubt. It counts from a form of the surface 0.20 eV below the prepared one.", "r²SCAN+rVV10": -0.04, "rev-vdW-DF2": 0.23, "RPBE": -0.08}], "agreement": {"margin": 0.03, "rev-vdW-DF2 against r²SCAN+rVV10": {"on_each_member's_sign": {"agree": 11, "disagree": 2}, "on_each_pair's_order": {"agree": 60, "disagree": 10, "too_close_to_tell": 8}, "mean_difference": 0.0585, "mean_absolute_difference_as_percent_of_the_mean_size": 32.7, "mean_absolute_difference_in_changes_between_members_as_percent_of_their_mean_size": 45.4}, "RPBE against r²SCAN+rVV10": {"on_each_member's_sign": {"agree": 11, "disagree": 1, "too_close_to_tell": 1}, "on_each_pair's_order": {"agree": 58, "disagree": 8, "too_close_to_tell": 12}, "mean_difference": 0.0985, "mean_absolute_difference_as_percent_of_the_mean_size": 42.0, "mean_absolute_difference_in_changes_between_members_as_percent_of_their_mean_size": 59.8}}}, {"quantity": "the desorption energy of the lowest adsorbed product found, in eV", "methods_and_checks": [{"for": ["Al on Al(111)", "Al on NiAl(110)", "Al on RuAl(110)", "Au on Au(111)", "Cu on Cu(100)", "Ni on NiAl(110)", "Pt on Pt(111)", "Ru on Ru(0001)", "Ru on RuAl(110)"], "about": "Plane-wave PAW DFT on slabs in the DFT code, with no zero-point terms. A learned potential proposed the structures, r²SCAN+rVV10 converged them, and any other method is a single point on those. This sort of step hasn't been checked against measurements. In a related check of 14 measured bonds of H, O, Cl and I atoms to metals, r²SCAN+rVV10 overbound by a mean 12% (28% in the four with a halogen), where RPBE erred by 5%. RPBE has no dispersion term, so can put a state that dispersion binds, as it does a large adsorbed molecule, far too high. The methods' agreement is therefore also counted without it."}, {"for": ["Co on Co(0001)", "Rh on Rh(111)", "Ru on Ru(10-10)", "Ti on Ti(0001)"], "about": "Plane-wave PAW DFT on slabs in the DFT code, with no zero-point terms. A learned potential proposed the structures, r²SCAN+rVV10 converged them, and any other method is a single point on those. This sort of step hasn't been checked against measurements. In a related check of 14 measured bonds of H, O, Cl and I atoms to metals, r²SCAN+rVV10 overbound by a mean 12% (28% in the four with a halogen), where RPBE erred by 5%. The methods' agreement is therefore also counted without them."}], "members": [{"member": "Al on Al(111)", "note": "Its own record lists a doubt.", "r²SCAN+rVV10": 2.21, "rev-vdW-DF2": 2.16, "RPBE": 1.39}, {"member": "Al on NiAl(110)", "note": "Its own record lists a doubt.", "r²SCAN+rVV10": 3.54, "rev-vdW-DF2": 3.16, "RPBE": 2.16}, {"member": "Al on RuAl(110)", "note": "Its own record lists a doubt.", "r²SCAN+rVV10": 3.8, "rev-vdW-DF2": 3.51, "RPBE": 2.53}, {"member": "Au on Au(111)", "note": "Its own record lists a doubt.", "r²SCAN+rVV10": 2.94, "rev-vdW-DF2": 2.5, "RPBE": 1.14}, {"member": "Co on Co(0001)", "note": "Its own record lists a doubt.", "r²SCAN+rVV10": 2.5, "rev-vdW-DF2": 2.6, "RPBE": 0.91}, {"member": "Cu on Cu(100)", "note": "Its own record lists a doubt.", "r²SCAN+rVV10": 3.66, "rev-vdW-DF2": 3.16, "RPBE": 1.76}, {"member": "Ni on NiAl(110)", "note": "Its own record lists a doubt.", "r²SCAN+rVV10": 3.27, "rev-vdW-DF2": 3.3, "RPBE": 1.88}, {"member": "Pt on Pt(111)", "note": "Its own record lists a doubt.", "r²SCAN+rVV10": 3.61, "rev-vdW-DF2": 3.29, "RPBE": 1.6}, {"member": "Rh on Rh(111)", "note": "Its own record lists a doubt.", "r²SCAN+rVV10": 4.05, "rev-vdW-DF2": 3.95, "RPBE": 2.16}, {"member": "Ru on Ru(0001)", "note": "Its own record lists a doubt.", "r²SCAN+rVV10": 4.53, "rev-vdW-DF2": 4.81, "RPBE": 2.87}, {"member": "Ru on Ru(10-10)", "note": "Its own record lists a doubt.", "r²SCAN+rVV10": 5.11, "rev-vdW-DF2": 5.28, "RPBE": 3.17}, {"member": "Ru on RuAl(110)", "note": "Its own record lists a doubt.", "r²SCAN+rVV10": 4.44, "rev-vdW-DF2": 4.46, "RPBE": 2.74}, {"member": "Ti on Ti(0001)", "note": "Its own record lists a doubt.", "r²SCAN+rVV10": 4.61, "rev-vdW-DF2": 4.9, "RPBE": 3.46}], "agreement": {"margin": 0.03, "all methods but RPBE": {"on_each_member's_sign": {"agree": 13, "disagree": 0}, "on_each_pair's_order": {"agree": 72, "disagree": 4, "too_close_to_tell": 2}}, "all methods": {"on_each_member's_sign": {"agree": 13, "disagree": 0}, "on_each_pair's_order": {"agree": 66, "disagree": 11, "too_close_to_tell": 1}}, "rev-vdW-DF2 against r²SCAN+rVV10": {"on_each_member's_sign": {"agree": 13, "disagree": 0}, "on_each_pair's_order": {"agree": 72, "disagree": 4, "too_close_to_tell": 2}, "mean_difference": -0.0915, "mean_absolute_difference_as_percent_of_the_mean_size": 6.2, "mean_absolute_difference_in_changes_between_members_as_percent_of_their_mean_size": 32.2}, "RPBE against r²SCAN+rVV10": {"on_each_member's_sign": {"agree": 13, "disagree": 0}, "on_each_pair's_order": {"agree": 69, "disagree": 8, "too_close_to_tell": 1}, "mean_difference": -1.58, "mean_absolute_difference_as_percent_of_the_mean_size": 42.5, "mean_absolute_difference_in_changes_between_members_as_percent_of_their_mean_size": 41.2}}}, {"quantity": "the reaction energy, to the product in the gas, in eV", "methods_and_checks": [{"for": ["Al on Al(111)", "Al on NiAl(110)", "Al on RuAl(110)", "Au on Au(111)", "Cu on Cu(100)", "Ni on NiAl(110)", "Pt on Pt(111)", "Ru on Ru(0001)", "Ru on RuAl(110)"], "about": "Plane-wave PAW DFT on slabs in the DFT code, with no zero-point terms. A learned potential proposed the structures, r²SCAN+rVV10 converged them, and any other method is a single point on those. This sort of step hasn't been checked against measurements. In a related check of 14 measured bonds of H, O, Cl and I atoms to metals, r²SCAN+rVV10 overbound by a mean 12% (28% in the four with a halogen), where RPBE erred by 5%. RPBE has no dispersion term, so can put a state that dispersion binds, as it does a large adsorbed molecule, far too high. The methods' agreement is therefore also counted without it."}, {"for": ["Co on Co(0001)", "Rh on Rh(111)", "Ru on Ru(10-10)", "Ti on Ti(0001)"], "about": "Plane-wave PAW DFT on slabs in the DFT code, with no zero-point terms. A learned potential proposed the structures, r²SCAN+rVV10 converged them, and any other method is a single point on those. This sort of step hasn't been checked against measurements. In a related check of 14 measured bonds of H, O, Cl and I atoms to metals, r²SCAN+rVV10 overbound by a mean 12% (28% in the four with a halogen), where RPBE erred by 5%. The methods' agreement is therefore also counted without them."}], "members": [{"member": "Al on Al(111)", "note": "Its own record lists a doubt.", "r²SCAN+rVV10": 1.72, "rev-vdW-DF2": 1.73, "RPBE": 0.93}, {"member": "Al on NiAl(110)", "note": "Its own record lists a doubt.", "r²SCAN+rVV10": 3.01, "rev-vdW-DF2": 2.68, "RPBE": 1.68}, {"member": "Al on RuAl(110)", "note": "Its own record lists a doubt.", "r²SCAN+rVV10": 3.98, "rev-vdW-DF2": 3.61, "RPBE": 2.51}, {"member": "Au on Au(111)", "note": "Its own record lists a doubt.", "r²SCAN+rVV10": 2.12, "rev-vdW-DF2": 1.74, "RPBE": 0.52}, {"member": "Co on Co(0001)", "note": "Its own record lists a doubt.", "r²SCAN+rVV10": 2.36, "rev-vdW-DF2": 2.11, "RPBE": 0.7}, {"member": "Cu on Cu(100)", "note": "Its own record lists a doubt.", "r²SCAN+rVV10": 3.4, "rev-vdW-DF2": 2.85, "RPBE": 1.33}, {"member": "Ni on NiAl(110)", "note": "Its own record lists a doubt.", "r²SCAN+rVV10": 2.73, "rev-vdW-DF2": 3.03, "RPBE": 1.48}, {"member": "Pt on Pt(111)", "note": "Its own record lists a doubt.", "r²SCAN+rVV10": 3.13, "rev-vdW-DF2": 2.9, "RPBE": 1.52}, {"member": "Rh on Rh(111)", "note": "Its own record lists a doubt.", "r²SCAN+rVV10": 3.08, "rev-vdW-DF2": 3.08, "RPBE": 1.54}, {"member": "Ru on Ru(0001)", "note": "Its own record lists a doubt.", "r²SCAN+rVV10": 4.0, "rev-vdW-DF2": 4.35, "RPBE": 2.62}, {"member": "Ru on Ru(10-10)", "note": "Its own record lists a doubt.", "r²SCAN+rVV10": 4.85, "rev-vdW-DF2": 5.11, "RPBE": 3.05}, {"member": "Ru on RuAl(110)", "note": "Its own record lists a doubt.", "r²SCAN+rVV10": 4.33, "rev-vdW-DF2": 4.51, "RPBE": 2.79}, {"member": "Ti on Ti(0001)", "note": "Its own record lists a doubt. It counts from a form of the surface 0.20 eV below the prepared one.", "r²SCAN+rVV10": 4.58, "rev-vdW-DF2": 5.14, "RPBE": 3.39}], "agreement": {"margin": 0.03, "all methods but RPBE": {"on_each_member's_sign": {"agree": 13, "disagree": 0}, "on_each_pair's_order": {"agree": 69, "disagree": 6, "too_close_to_tell": 3}}, "all methods": {"on_each_member's_sign": {"agree": 13, "disagree": 0}, "on_each_pair's_order": {"agree": 65, "disagree": 12, "too_close_to_tell": 1}}, "rev-vdW-DF2 against r²SCAN+rVV10": {"on_each_member's_sign": {"agree": 13, "disagree": 0}, "on_each_pair's_order": {"agree": 69, "disagree": 6, "too_close_to_tell": 3}, "mean_difference": -0.0346, "mean_absolute_difference_as_percent_of_the_mean_size": 8.7, "mean_absolute_difference_in_changes_between_members_as_percent_of_their_mean_size": 35.2}, "RPBE against r²SCAN+rVV10": {"on_each_member's_sign": {"agree": 13, "disagree": 0}, "on_each_pair's_order": {"agree": 67, "disagree": 9, "too_close_to_tell": 2}, "mean_difference": -1.48, "mean_absolute_difference_as_percent_of_the_mean_size": 44.4, "mean_absolute_difference_in_changes_between_members_as_percent_of_their_mean_size": 30.5}}}]}